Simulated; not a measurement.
{"formula": "Hf3IrCu2Al3", "space_group": "P-62m", "property": "Mössbauer parameters", "of": {"nucleus": "193Ir"}, "method": {"name": "r²SCAN", "program": "dft", "known_error": "These runs use's own PAW data, which differ from the ground state's."}, "notes": ["Spin–orbit coupling is left out, which can move the gradients at and beside Hf and Ir. In our tests it moved some heavy elements' by next to nothing, and Bi's in Bi₂Se₃ by over half."], "values": {"sites": {"Ir": {"isomer_shift_mm_per_s": 1.39, "quadrupole_splitting_mm_per_s": -2.18, "Vzz_1e21_V_per_m2": -14.1, "asymmetry": 0, "Vzz_axis": "along c"}}}, "structure": {"cell": {"a": 6.482, "c": 4.067}, "sites": [["Hf", "3f", 0.4205, 0, 0], ["Ir", "1a", 0, 0, 0], ["Cu", "2d", "1/3", "2/3", 0.5], ["Al", "3g", 0.7529, 0, 0.5]], "relaxed_in": "r²SCAN", "starting_structure": "a calculated one from the Open Quantum Materials Database"}, "ground_state": {"method": "r²SCAN", "program": "dft", "energy_above_hull_meV_per_atom": 0, "magnetic_order": "none"}, "notes_on_the_results": {"notes": ["The parameters are for atoms at rest. Velocities are for the γ ray of 73 keV. The splitting has the sign of eQVzz, for the ground level's tabulated quadrupole moment Q of +751 mb (Stone, IAEA, INDC(NDS)-0833, 2021).", "By Löwdin's projections in the DFT code, Ir's d orbitals hold 8.08 electrons, and dxy + dx²−y² − (dxz + dyz)/2 − dz² is −0.05, with z along the axis of Vzz. These counts move charge from anions to cations, so they compare only between sites with like neighbours, and to about 0.03 electron. A positive imbalance makes Vzz more positive, but uneven p orbitals, which aren't counted, often outweigh it.", "The isomer shift is against Ir metal, from the density at the nucleus by a straight line that is fitted to the measured shifts of 7 sites. So few sites make the known error itself unsure, and five of them are complex ions, which we calculated in salts of our own choice."]}, "run_times": {"this_property": ["r²SCAN single point with electric field gradients (9 atoms, 3,380 k-points): 76 s on 4 vCPUs (Intel Xeon).", "r²SCAN single point with electric field gradients on a coarser k-mesh as a check (9 atoms, 1,600 k-points): 83 s on 4 vCPUs (Intel Xeon).", "r²SCAN single point (9 atoms, 768 k-points): 39 s on 4 vCPUs (AMD EPYC).", "Together these used 13 vCPU-minutes."]}}